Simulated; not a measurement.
{"formula": "Li3Pa3ZrSe8", "space_group": "R-3m", "property": "relaxed structure and formation energy", "method": {"name": "r²SCAN", "program": "dft", "known_error": "On compounds of Pa to Cm in our tests, with or without rVV10, it missed over 50 measured formation enthalpies by 0.07 to 0.08 eV per atom and 147 volumes by 2.2% on average. Its competing phases and elements may have used any of our builds. Put on one zero, their energies agreed within 0.13 meV per atom in nine of ten, but about one magnetic run in fifty ended in another state."}, "notes": ["A learned potential took the relaxation's first steps, and DFT finished it. No distortion of lower symmetry was looked for, except any that an order of spins or orbitals brings, so the crystal may be unstable against one.", "The values with spin–orbit coupling rest on a further run, with no atom moved and the spins started along c. All the others leave it out. With Pa to Cm we haven't tested the coupling's effect on the formation energy against measurement, and it can differ much between functionals and between programs.", "The hull is built from a list of measured and predicted phases of these elements, in the same method. Most of those were relaxed by a learned potential and then loosely by DFT, which in a few left the potential's cell as it was.", "In our tests the cohesive energies of 22 transition metals missed by 0.4 eV per atom on average, and a compound carries its elements' errors in proportion.", "In our tests the cohesive energies of Th to Cm missed by up to 1 eV per atom.", "A label such as Se1 counts that element's sites, in the structure's order.", "Our list of phases has no other structure of this formula, so none was compared.", "Few compounds of Pa have been made, so a missing competing phase is likelier than usual.", "A partly filled 5f shell has several states in r²SCAN, and a calculation can end in one that is up to 0.1 eV per atom above the lowest, with another gap and another ranking of the magnetic orders.", "The moments on protactinium are the spins alone, without the orbital moment, which opposes the spin and is usually as large or larger. The real moments on protactinium, and their order, may be quite different, or they may vanish.", "Protactinium has no stable isotope, so this crystal is radioactive.", "r²SCAN can give a metal moments that are too large, or that the real one lacks, and can choose the wrong order."], "caution": "Some of these results are doubtful; see the notes after them.", "structure": {"cell": {"a": 8, "c": 19.989}, "sites": [["Li", "9d", 0.5, 0, 0.5], ["Pa", "9e", 0.5, 0, 0], ["Zr", "3a", 0, 0, 0], ["Se", "6c", 0, 0, 0.2444], ["Se", "18h", 0.1592, 0.8408, 0.083]], "relaxed_in": "r²SCAN", "before_relaxation": {"source": "a calculated one from the Alexandria database", "space_group": "R-3m", "cell": {"a": 7.902, "c": 20.142}, "sites": [["Li", "9d", 0.5, 0, 0.5], ["Pa", "9e", 0.5, 0, 0], ["Zr", "3a", 0, 0, 0], ["Se", "6c", 0, 0, 0.2438], ["Se", "18h", 0.161, 0.839, 0.0841]]}}, "values": {"formation_energy_eV_per_atom": -1.535, "energy_above_hull_meV_per_atom": 41, "cohesive_energy_eV_per_atom": 4.85, "band_gap_eV": 0.0, "states_at_fermi_level_per_eV_per_atom": 0.49, "unenhanced_sommerfeld_coefficient_mJ_per_K2_per_mol_of_atoms": 1.15, "density_g_per_cm3": 6.46, "volume_Å3_per_atom": 24.62, "magnetic_order": "antiferromagnetic", "kind_of_order_is_decided_in_this_method": true, "net_moment_μB_per_formula_unit": 0.0, "formation_energy_with_spin_orbit_eV_per_atom": -1.531, "band_gap_with_spin_orbit_eV": 0.0, "states_at_fermi_level_with_spin_orbit_per_eV_per_atom": 0.8, "dimensions_of_bonding": 3, "is_polar": false, "nearest_neighbours_Å": {"Zr–Se": 2.76, "Li–Se": 2.78, "Pa–Se": 2.89}, "neighbours": {"Li": "6 Se (2 at 2.78 and 4 at 2.81 Å) [LiSe₆ octahedron, angles 86 to 94°]", "Pa": "6 Se (4 at 2.89 and 2 at 2.91 Å) [PaSe₆ octahedron]", "Zr": "6 Se at 2.76 Å [ZrSe₆ octahedron]", "Se1": "3 Li at 2.78 Å and 3 Pa at 2.91 Å", "Se2": "1 Zr at 2.76 Å, 2 Li at 2.81 Å and 2 Pa at 2.89 Å"}, "shortest_distances_of_other_pairs_Å": {"Li–Li": 4.0, "Pa–Pa": 4.0, "Pa–Zr": 4.0}, "lowest_mixture_of_other_formulas": [{"formula": "Li2PaSe3", "space_group": "Fddd", "share_of_atoms": 0.6, "formation_energy_eV_per_atom": -1.561, "structure_is_by_analogy": true}, {"formula": "Pa7Se12", "space_group": "P-6", "share_of_atoms": 0.211, "formation_energy_eV_per_atom": -1.629, "structure_is_by_analogy": true}, {"formula": "ZrSe", "space_group": "P-6m2", "share_of_atoms": 0.133, "formation_energy_eV_per_atom": -1.554, "structure_is_from": "the Materials Project"}, {"formula": "Pa2Se3", "space_group": "Pnma", "share_of_atoms": 0.056, "formation_energy_eV_per_atom": -1.596, "structure_is_by_analogy": true}], "energy_above_that_mixture_meV_per_atom": 41}, "notes_on_the_results": {"notes": ["The states at the Fermi level are averaged over about 0.1 eV. Its bands overlap so little that this average may be what gives it most of them, so they and the Sommerfeld coefficient are only rough.", "Through its 6 Se, Li shares edges with 4 Li, 4 Pa and 2 Zr, and corners with 6 Pa. Through its 6 Se, Pa shares edges with 4 Li, 4 Pa and 2 Zr, and corners with 6 Li. Through its 6 Se, Zr shares edges with 6 Li and 6 Pa.", "The formation energy is relative to bcc Li, tetragonal Pa, ω-Zr (lower in r²SCAN than its usual form) and trigonal Se.", "Any gap is under 0.05 eV, as the valence and conduction bands touch or nearly do. They are at most 0.03 eV apart. r²SCAN puts the filled 5f levels of protactinium too high and the empty ones too low, which can close a gap.", "With spin–orbit coupling any gap is at most 0.02 eV. Spin–orbit coupling's change in the states at the Fermi level is so large that it may come from a sharp peak in the density of states, and is then unreliable."]}, "run_times": {"relaxation_and_ground_state": ["The learned potential PET-MAD, first guess at the structure, which DFT may not use (15 atoms): 14 s on 4 vCPUs (Intel Xeon).", "r²SCAN single point, 6 runs (15 atoms): from 22 s (108 k-points, light settings) to 48 s (98 k-points, spin-polarised, light settings) on 4 vCPUs (Intel Xeon), summing to 3.9 min.", "r²SCAN single point, 15 runs (spin-polarised): from 8 s (15 atoms, 50 k-points, light settings) to 5.1 min (60 atoms, 64 k-points, light settings) on 16 vCPUs, summing to 13 min.", "r²SCAN relaxation (15 atoms, 5×5×5 k-mesh, spin-polarised, 6 steps): 39 s on 16 vCPUs (Intel Xeon).", "r²SCAN single point with band energies (30 atoms, 200 k-points, bands at 56 k-points, spin-polarised): 2.1 min on 16 vCPUs (Intel Xeon).", "r²SCAN single point with density of states (30 atoms, 32 k-points, 256-point k-mesh for the density of states, spin-polarised): 82 s on 16 vCPUs (Intel Xeon).", "r²SCAN+SOC single point with density of states (30 atoms, 32 k-points, 256-point k-mesh for the density of states): 27 min on 16 vCPUs (Intel Xeon).", "r²SCAN+SOC single point with band energies (30 atoms, 32 k-points, bands at 10 k-points): 2.2 min on 16 vCPUs (Intel Xeon).", "Together these used 13 vCPU-hours."]}}